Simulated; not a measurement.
{"material": "amorphous Hf₅₉Si₂₃Ta₁₁La₇ oxide", "family": "amorphous high-κ oxides", "design": {"base": "Hf", "second": "La", "second_percent": 7, "third": "Si", "third_percent": 23, "fourth": "Ta", "fourth_percent": 11, "nitrogen": 0}, "nominal_atomic_percent": {"Hf": 19.54, "La": 2.32, "O": 66.89, "Si": 7.62, "Ta": 3.64}, "method": "One cell of this glass, which learned potentials quenched from the melt and DFT then relaxed. One cell's values scatter about the glass's. Springs kept the hot anions from pairing. So fast a quench leaves more disorder than a real glass has, and the composition may really crystallise or unmix. VASP then calculated the cells in r²SCAN+rVV10 at one k-point, without spin. A cell counts as relaxed if no force is over 0.15 eV/Å. A learned potential proposes how the ions follow a strain or a field, and directions in which it slides are pinned. That can leave one cell's modulus a fifth too high. The moduli are Voigt's averages, an upper bound. Neighbours are counted within 1.32 times the cation's usual distance to its three nearest anions, and their means are over the cations. The mean bond length averages each kind of bond's median. The formation energy is from the elements' crystals and molecules, whose runs had their own cutoff and k-meshes, with no correction. The electrons' responses are plain r²SCAN's. The spectrum is of independent electrons on a finer mesh, with the empty bands raised by HSE06's shift. Tauc's line is fitted where α is 30,000 to 200,000 per cm, and no gap is given where it ends well below the cells' lowest transitions. The index is at 633 nm, from ε∞ in a finite field, with that spectrum's dispersion.", "check_against_measurements": {"summary": "Against measurements on dense films and bulk glasses of oxides and oxynitrides, this method's mean error, and its root-mean-square error in a change, were: density 1% low and 5% (45 cases); Young's modulus 18% low and 21% (29 cases); index 1% high and 3% (34 cases); dielectric constant κ 3% low and 37% (76 cases); Tauc gap 13% low and 23% (31 cases, and 1 with no value). Over amorphous materials of all sorts, they were 1% high and 2% for 50 bond lengths, and 1% high and 13% for 53 coordination numbers. No formation energy or thermal conductivity was compared.", "properties": {"density": {"bar": "met", "least_change_taken_as_resolved": "12%"}, "Young's modulus": {"bar": "missed, with an error in a change of 21% (23% among films), against a bar of 11% and 64% for predicting no change", "least_change_taken_as_resolved": "26%"}, "refractive index": {"bar": "missed, with an error in a change of 4.1% among films, against a bar of 3.5% and 19% for predicting no change", "least_change_taken_as_resolved": "7%"}, "dielectric constant κ": {"bar": "missed, with an error in a change of 37% (45% among films), against a bar of 15% and 90% for predicting no change", "least_change_taken_as_resolved": "57%"}, "Tauc gap": {"bar": "missed, with an error in a change of 23%, against a bar of 9% and 39% for predicting no change", "least_change_taken_as_resolved": "26%"}, "mean bond length": {"bar": "missed, with an error in a change of 2.7% among films, against a bar of 2% and 22% for predicting no change", "least_change_taken_as_resolved": "4%"}, "mean coordination number": {"bar": "missed, with an error in a change of 13% (15% among films), against a bar of 10% and 69% for predicting no change", "least_change_taken_as_resolved": "17%"}}}, "atoms_in_the_cell": {"Hf": 20, "La": 3, "O": 68, "Si": 8, "Ta": 3}, "density_g_per_cm3": 7.141, "youngs_modulus_gpa": 105.646, "mean_coordination": 5.853, "mean_bond_length_angstrom": 2.056, "formation_energy_ev_per_atom": -3.468, "bulk_modulus_gpa": 74.553, "shear_modulus_gpa": 41.796, "failures": [], "structure_from_the_learned_potential": {"cubic_cell_side_angstrom": 11.159, "positions_angstrom": {"Hf": [[6.761, 8.287, 0.229], [3.427, 8.348, 0.695], [5.724, 3.803, 8.023], [2.988, 9.607, 5.318], [5.689, 4.011, 4.758], [1.027, 7.539, 9.768], [8.038, 6.697, 2.653], [1.035, 6.307, 6.809], [3.083, 6.352, 4.106], [0.742, 10.822, 1.318], [5.541, 7.087, 6.651], [5.705, 0.268, 5.483], [8.857, 10.536, 2.968], [8.035, 8.949, 5.657], [1.242, 5.953, 1.331], [9.219, 7.315, 8.404], [3.936, 5.876, 9.69], [8.572, 5.568, 5.625], [7.261, 9.99, 8.733], [5.671, 9.026, 3.332]], "La": [[5.037, 0.322, 11.033], [9.48, 4.562, 11.079], [10.938, 10.638, 6.807]], "O": [[0.213, 5.923, 10.687], [6.673, 10.139, 6.767], [7.458, 5.31, 1.133], [2.636, 8.936, 9.811], [9.423, 2.161, 10.151], [1.919, 9.746, 7.14], [10.23, 8.47, 10.043], [7.198, 5.166, 3.872], [1.95, 4.609, 6.21], [6.317, 7.983, 4.957], [2.555, 6.664, 10.971], [6.184, 3.087, 2.129], [9.548, 9.936, 4.784], [7.643, 0.795, 2.309], [10.131, 5.986, 6.84], [4.997, 7.528, 10.67], [5.992, 6.976, 2.193], [5.134, 9.359, 1.329], [8.845, 7.222, 4.446], [7.63, 8.802, 2.412], [2.843, 7.017, 2.16], [7.359, 3.374, 9.077], [4.536, 10.58, 4.105], [5.452, 5.86, 8.314], [0.666, 2.681, 10.47], [2.235, 6.348, 8.47], [5.076, 1.942, 8.771], [4.035, 10.985, 6.572], [8.857, 3.044, 1.595], [7.075, 10.346, 4.29], [3.234, 2.313, 10.739], [1.916, 4.127, 1.064], [8.865, 5.713, 9.304], [8.885, 7.379, 0.818], [0.082, 0.172, 10.738], [6.151, 2.093, 4.95], [5.222, 10.078, 9.085], [10.814, 1.427, 5.466], [2.344, 2.273, 5.065], [4.577, 5.87, 5.469], [4.732, 4.918, 0.202], [6.885, 4.498, 6.381], [4.378, 3.433, 6.353], [1.608, 10.771, 4.516], [7.699, 7.144, 6.873], [9.967, 4.61, 4.625], [7.752, 0.735, 8.795], [3.865, 3.994, 9.007], [0.541, 8.085, 0.889], [0.149, 7.777, 7.98], [1.675, 1.468, 1.538], [3.114, 0.481, 9.197], [1.907, 7.459, 5.447], [1.258, 5.482, 3.518], [8.951, 9.36, 7.509], [4.415, 4.787, 3.235], [0.309, 3.065, 3.23], [10.976, 1.088, 8.318], [4.216, 8.441, 7.124], [10.762, 0.371, 2.878], [7.016, 10.172, 10.877], [10.418, 5.427, 2.127], [7.518, 8.108, 9.488], [7.009, 1.851, 0.013], [3.885, 8.219, 4.051], [2.441, 2.404, 7.756], [2.557, 10.053, 1.157], [9.913, 9.766, 1.335]], "Si": [[2.731, 3.184, 6.357], [7.525, 2.238, 1.605], [11.012, 4.586, 3.434], [3.466, 2.23, 9.046], [10.897, 1.472, 9.839], [1.869, 2.653, 0.44], [7.856, 2.001, 9.743], [10.118, 8.389, 0.495]], "Ta": [[0.815, 1.449, 4.135], [3.435, 9.995, 8.323], [5.69, 4.948, 1.727]]}}, "structure_relaxed_by_dft": {"cubic_cell_side_angstrom": 11.075, "positions_angstrom": {"Hf": [[6.743, 8.199, 0.252], [3.42, 8.278, 0.656], [5.697, 3.745, 7.957], [2.909, 9.602, 5.086], [5.715, 3.933, 4.663], [1.029, 7.488, 9.656], [8.118, 6.605, 2.648], [1.011, 6.281, 6.722], [3.068, 6.272, 4.125], [0.831, 10.641, 1.457], [5.514, 7.06, 6.615], [5.695, 0.23, 5.435], [8.798, 10.493, 2.961], [8.027, 8.836, 5.61], [1.243, 5.951, 1.351], [9.157, 7.264, 8.364], [3.903, 5.815, 9.592], [8.507, 5.48, 5.642], [7.137, 9.907, 8.686], [5.678, 8.918, 3.307]], "La": [[4.841, 0.292, 11.003], [9.405, 4.467, 10.998], [10.778, 10.625, 6.838]], "O": [[0.161, 5.949, 10.692], [6.542, 9.923, 6.721], [7.411, 5.251, 1.095], [2.579, 8.856, 9.656], [9.259, 2.003, 10.254], [1.853, 9.765, 6.893], [10.183, 8.453, 9.956], [7.228, 5.132, 3.87], [2.048, 4.665, 5.972], [6.332, 7.852, 4.9], [2.528, 6.601, 10.882], [6.111, 3.109, 2.278], [9.53, 9.869, 4.765], [7.474, 0.754, 2.324], [10.068, 5.913, 6.864], [4.957, 7.46, 10.578], [5.988, 6.916, 2.174], [5.13, 9.24, 1.332], [8.869, 7.144, 4.459], [7.635, 8.704, 2.427], [2.844, 7.001, 2.167], [7.302, 3.366, 9.101], [4.549, 10.511, 4.003], [5.426, 5.791, 8.24], [0.548, 2.68, 10.551], [2.162, 6.235, 8.395], [4.998, 1.91, 8.658], [3.98, 10.878, 6.431], [8.747, 3.013, 1.667], [7.071, 10.236, 4.295], [3.124, 2.259, 10.631], [1.928, 4.126, 1.093], [8.789, 5.671, 9.278], [8.843, 7.339, 0.776], [0.161, 0.137, 10.806], [6.223, 2.039, 4.953], [5.104, 10.042, 9.029], [10.892, 1.384, 5.384], [2.402, 2.277, 4.892], [4.594, 5.815, 5.445], [4.688, 4.845, 0.167], [6.873, 4.386, 6.341], [4.393, 3.379, 6.251], [1.684, 10.66, 3.913], [7.663, 7.057, 6.847], [9.945, 4.508, 4.715], [7.6, 0.748, 8.719], [3.801, 3.948, 8.915], [0.622, 8.142, 0.906], [0.166, 7.795, 7.864], [1.711, 1.462, 1.651], [2.985, 0.499, 9.016], [1.854, 7.457, 5.362], [1.204, 5.488, 3.469], [8.859, 9.305, 7.481], [4.376, 4.779, 3.216], [0.268, 3.1, 3.102], [10.848, 1.112, 8.39], [4.123, 8.323, 7.144], [10.588, 0.474, 2.803], [6.951, 10.087, 10.803], [10.183, 5.492, 2.216], [7.441, 8.027, 9.411], [6.823, 1.859, 0.087], [3.909, 8.132, 4.067], [2.365, 2.459, 7.603], [2.723, 10.11, 0.972], [9.872, 9.686, 1.387]], "Si": [[2.75, 3.194, 6.201], [7.399, 2.222, 1.671], [10.876, 4.592, 3.443], [3.375, 2.21, 8.915], [10.766, 1.41, 9.929], [1.835, 2.634, 0.512], [7.71, 1.953, 9.751], [10.079, 8.356, 0.492]], "Ta": [[0.864, 1.494, 3.943], [3.36, 9.914, 8.161], [5.641, 4.963, 1.7]]}}, "run_times": ["melt and quench on the learned potential PET-MAD-S 1.6 (with VASP's single points, to correct its pressure), 6 runs (97 to 103 atoms): 5,239 to 7,004 s each on 4 vCPUs (AMD EPYC, Intel Xeon).", "r²SCAN+rVV10 relaxation in VASP, 6 runs (97 to 103 atoms): 524 to 2,275 s each on 16 vCPUs (AMD EPYC, Intel Xeon).", "r²SCAN response to a field in VASP, 4 runs (97 to 103 atoms): 1,368 to 3,662 s each on 16 vCPUs (AMD EPYC, Intel Xeon).", "r²SCAN+rVV10 force constants in VASP, 4 runs (97 to 103 atoms): 525 to 723 s each on 16 vCPUs (AMD EPYC, Intel Xeon).", "r²SCAN+rVV10 elastic constants in VASP, 6 runs (97 to 103 atoms): 1,335 to 1,635 s each on 16 vCPUs (AMD EPYC, Intel Xeon).", "HSE06 levels in VASP, 4 runs (97 to 103 atoms): 300 to 457 s each on 16 vCPUs (AMD EPYC, Intel Xeon).", "r²SCAN optical spectrum in VASP, 4 runs (97 to 103 atoms): 629 to 1,157 s each on 16 vCPUs (AMD EPYC, Intel Xeon)."]}